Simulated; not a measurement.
{"series": "dissociative adsorption, as a guest atom changes (reaction: Si₂H₆(g) → Si₂H₅* + H*; crystal: Si; face: (001)-2×1; cover of the other sites: none; at the two atoms of one dimer (bare Si and bare Si))", "what_changes": "a guest atom", "about": "These values are gathered from the members' own records, and the series may have further members that aren't given here. A pair of members is compared in the methods that have both. The methods disagree on it if two put it in opposite orders, each by more than any stated margin, and it's otherwise too close to tell if one is within that margin. Signs are counted likewise. A percentage is null where the mean size is within the margin. Agreement between methods doesn't show that they're right.", "quantities": [{"quantity": "the barrier from the lowest earlier minimum on the surface to the saddle, in eV", "methods_and_checks": ["Plane-wave PAW DFT on slabs in the DFT code, with no zero-point terms. A learned potential proposed the structures, r²SCAN+rVV10 converged them, and any other method is a single point on those. This sort of step missed our check against measurements. Against 3 measured activation energies of hydrides' and HCl's sticking on Si(001) and Ge(001), with zero-point terms added and the lowest of our mechanisms for each, r²SCAN+rVV10 was off by 0.33 eV on average (98% of their mean size), and too low in each. On the same structures the error was 0.26 eV (77%) in HSE06-D3(BJ), 0.21 eV (62%) in rev-vdW-DF2, 0.19 eV (57%) in RPBE. An apparent activation energy of sticking is only a rough measure of the saddle's energy from the gas. RPBE has no dispersion term, so can put a state that dispersion binds, as it does a large adsorbed molecule, far too high. The methods' agreement is therefore also counted without it."], "members": [{"member": "none", "r²SCAN+rVV10": 0.17, "HSE06-D3(BJ)": 0.23, "rev-vdW-DF2": 0.26, "RPBE": 0.18}, {"member": "with one As atom in the nearest like top site that isn't bonded to the site", "r²SCAN+rVV10": 0.18, "HSE06-D3(BJ)": 0.2, "rev-vdW-DF2": 0.26, "RPBE": 0.23}, {"member": "with one As atom just under the site", "note": "Its own record lists a doubt. The program warned of one of its states in HSE06-D3(BJ) and RPBE.", "r²SCAN+rVV10": 0.48, "HSE06-D3(BJ)": 0.53, "rev-vdW-DF2": 0.53, "RPBE": 0.36}, {"member": "with one C atom in the nearest like top site that isn't bonded to the site", "note": "Its own record lists a doubt.", "r²SCAN+rVV10": 0.14, "HSE06-D3(BJ)": 0.21, "rev-vdW-DF2": 0.22, "RPBE": 0.04}, {"member": "with one C atom just under the site", "note": "Its own record lists a doubt. ", "r²SCAN+rVV10": 0.18, "HSE06-D3(BJ)": 0.16, "rev-vdW-DF2": 0.25, "RPBE": 0.06}, {"member": "with one Ga atom in the nearest like top site that isn't bonded to the site", "r²SCAN+rVV10": 0.17, "HSE06-D3(BJ)": 0.2, "rev-vdW-DF2": 0.25, "RPBE": 0.23}, {"member": "with one Ga atom just under the site", "note": "Its own record lists a doubt. ", "r²SCAN+rVV10": 0.1, "HSE06-D3(BJ)": 0.13, "rev-vdW-DF2": 0.17, "RPBE": 0.16}, {"member": "with one Ge atom in the nearest like top site that isn't bonded to the site", "note": "Its own record lists a doubt.", "r²SCAN+rVV10": 0.2, "HSE06-D3(BJ)": 0.25, "rev-vdW-DF2": 0.28, "RPBE": 0.21}, {"member": "with one Ge atom just under the site", "r²SCAN+rVV10": 0.16, "HSE06-D3(BJ)": 0.22, "rev-vdW-DF2": 0.24, "RPBE": 0.16}, {"member": "with one P atom in the nearest like top site that isn't bonded to the site", "r²SCAN+rVV10": 0.23, "HSE06-D3(BJ)": 0.26, "rev-vdW-DF2": 0.31, "RPBE": 0.2}, {"member": "with one P atom just under the site", "note": "Its own record lists a doubt.", "r²SCAN+rVV10": 0.42, "HSE06-D3(BJ)": 0.46, "rev-vdW-DF2": 0.48, "RPBE": 0.32}, {"member": "with one Sb atom in the nearest like top site that isn't bonded to the site", "r²SCAN+rVV10": 0.16, "HSE06-D3(BJ)": 0.18, "rev-vdW-DF2": 0.24, "RPBE": 0.23}, {"member": "with one Sb atom just under the site", "note": "Its own record lists a doubt. The program warned of one of its states in HSE06-D3(BJ).", "r²SCAN+rVV10": 0.32, "HSE06-D3(BJ)": 0.41, "rev-vdW-DF2": 0.4, "RPBE": 0.21}, {"member": "with one Sn atom in the nearest like top site that isn't bonded to the site", "note": "Its own record lists a doubt.", "r²SCAN+rVV10": 0.22, "HSE06-D3(BJ)": 0.26, "rev-vdW-DF2": 0.3, "RPBE": 0.23}, {"member": "with one Sn atom just under the site", "note": "Its own record lists a doubt.", "r²SCAN+rVV10": 0.19, "HSE06-D3(BJ)": 0.28, "rev-vdW-DF2": 0.27, "RPBE": 0.08}], "agreement": {"margin": 0.03, "all methods but RPBE": {"on_each_member's_sign": {"agree": 15, "disagree": 0}, "on_each_pair's_order": {"agree": 64, "disagree": 1, "too_close_to_tell": 40}}, "all methods": {"on_each_member's_sign": {"agree": 15, "disagree": 0}, "on_each_pair's_order": {"agree": 46, "disagree": 11, "too_close_to_tell": 48}}, "HSE06-D3(BJ) against r²SCAN+rVV10": {"on_each_member's_sign": {"agree": 15, "disagree": 0}, "on_each_pair's_order": {"agree": 64, "disagree": 1, "too_close_to_tell": 40}, "mean_difference": 0.044, "mean_absolute_difference_as_percent_of_the_mean_size": 21.1, "mean_absolute_difference_in_changes_between_members_as_percent_of_their_mean_size": 30.1}, "rev-vdW-DF2 against r²SCAN+rVV10": {"on_each_member's_sign": {"agree": 15, "disagree": 0}, "on_each_pair's_order": {"agree": 70, "disagree": 0, "too_close_to_tell": 35}, "mean_difference": 0.076, "mean_absolute_difference_as_percent_of_the_mean_size": 34.3, "mean_absolute_difference_in_changes_between_members_as_percent_of_their_mean_size": 8.7}, "RPBE against r²SCAN+rVV10": {"on_each_member's_sign": {"agree": 15, "disagree": 0}, "on_each_pair's_order": {"agree": 50, "disagree": 3, "too_close_to_tell": 52}, "mean_difference": -0.028, "mean_absolute_difference_as_percent_of_the_mean_size": 28.9, "mean_absolute_difference_in_changes_between_members_as_percent_of_their_mean_size": 79.6}}}, {"quantity": "the largest rise on the whole way from the reactants to the products, any desorption included, in eV", "methods_and_checks": ["Plane-wave PAW DFT on slabs in the DFT code, with no zero-point terms. A learned potential proposed the structures, r²SCAN+rVV10 converged them, and any other method is a single point on those. This sort of step missed our check against measurements. Against 3 measured activation energies of hydrides' and HCl's sticking on Si(001) and Ge(001), with zero-point terms added and the lowest of our mechanisms for each, r²SCAN+rVV10 was off by 0.33 eV on average (98% of their mean size), and too low in each. On the same structures the error was 0.26 eV (77%) in HSE06-D3(BJ), 0.21 eV (62%) in rev-vdW-DF2, 0.19 eV (57%) in RPBE. An apparent activation energy of sticking is only a rough measure of the saddle's energy from the gas. RPBE has no dispersion term, so can put a state that dispersion binds, as it does a large adsorbed molecule, far too high. The methods' agreement is therefore also counted without it."], "members": [{"member": "none", "r²SCAN+rVV10": 0.17, "HSE06-D3(BJ)": 0.23, "rev-vdW-DF2": 0.26, "RPBE": 0.31}, {"member": "with one As atom in the nearest like top site that isn't bonded to the site", "r²SCAN+rVV10": 0.18, "HSE06-D3(BJ)": 0.2, "rev-vdW-DF2": 0.26, "RPBE": 0.32}, {"member": "with one As atom just under the site", "note": "Its own record lists a doubt. The program warned of one of its states in HSE06-D3(BJ) and RPBE.", "r²SCAN+rVV10": 0.48, "HSE06-D3(BJ)": 0.53, "rev-vdW-DF2": 0.53, "RPBE": 0.55}, {"member": "with one C atom in the nearest like top site that isn't bonded to the site", "note": "Its own record lists a doubt.", "r²SCAN+rVV10": 0.14, "HSE06-D3(BJ)": 0.21, "rev-vdW-DF2": 0.22, "RPBE": 0.17}, {"member": "with one C atom just under the site", "note": "Its own record lists a doubt. ", "r²SCAN+rVV10": 0.18, "HSE06-D3(BJ)": 0.16, "rev-vdW-DF2": 0.25, "RPBE": 0.23}, {"member": "with one Ga atom in the nearest like top site that isn't bonded to the site", "r²SCAN+rVV10": 0.17, "HSE06-D3(BJ)": 0.2, "rev-vdW-DF2": 0.25, "RPBE": 0.35}, {"member": "with one Ga atom just under the site", "note": "Its own record lists a doubt. ", "r²SCAN+rVV10": 0.1, "HSE06-D3(BJ)": 0.13, "rev-vdW-DF2": 0.17, "RPBE": 0.29}, {"member": "with one Ge atom in the nearest like top site that isn't bonded to the site", "note": "Its own record lists a doubt.", "r²SCAN+rVV10": 0.2, "HSE06-D3(BJ)": 0.25, "rev-vdW-DF2": 0.28, "RPBE": 0.33}, {"member": "with one Ge atom just under the site", "r²SCAN+rVV10": 0.16, "HSE06-D3(BJ)": 0.22, "rev-vdW-DF2": 0.24, "RPBE": 0.3}, {"member": "with one P atom in the nearest like top site that isn't bonded to the site", "r²SCAN+rVV10": 0.23, "HSE06-D3(BJ)": 0.26, "rev-vdW-DF2": 0.31, "RPBE": 0.32}, {"member": "with one P atom just under the site", "note": "Its own record lists a doubt.", "r²SCAN+rVV10": 0.42, "HSE06-D3(BJ)": 0.46, "rev-vdW-DF2": 0.48, "RPBE": 0.44}, {"member": "with one Sb atom in the nearest like top site that isn't bonded to the site", "r²SCAN+rVV10": 0.16, "HSE06-D3(BJ)": 0.18, "rev-vdW-DF2": 0.24, "RPBE": 0.33}, {"member": "with one Sb atom just under the site", "note": "Its own record lists a doubt. The program warned of one of its states in HSE06-D3(BJ).", "r²SCAN+rVV10": 0.32, "HSE06-D3(BJ)": 0.41, "rev-vdW-DF2": 0.4, "RPBE": 0.39}, {"member": "with one Sn atom in the nearest like top site that isn't bonded to the site", "note": "Its own record lists a doubt.", "r²SCAN+rVV10": 0.22, "HSE06-D3(BJ)": 0.26, "rev-vdW-DF2": 0.3, "RPBE": 0.36}, {"member": "with one Sn atom just under the site", "note": "Its own record lists a doubt.", "r²SCAN+rVV10": 0.19, "HSE06-D3(BJ)": 0.28, "rev-vdW-DF2": 0.27, "RPBE": 0.26}], "agreement": {"margin": 0.03, "all methods but RPBE": {"on_each_member's_sign": {"agree": 15, "disagree": 0}, "on_each_pair's_order": {"agree": 64, "disagree": 1, "too_close_to_tell": 40}}, "all methods": {"on_each_member's_sign": {"agree": 15, "disagree": 0}, "on_each_pair's_order": {"agree": 50, "disagree": 8, "too_close_to_tell": 47}}, "HSE06-D3(BJ) against r²SCAN+rVV10": {"on_each_member's_sign": {"agree": 15, "disagree": 0}, "on_each_pair's_order": {"agree": 64, "disagree": 1, "too_close_to_tell": 40}, "mean_difference": 0.044, "mean_absolute_difference_as_percent_of_the_mean_size": 21.1, "mean_absolute_difference_in_changes_between_members_as_percent_of_their_mean_size": 30.1}, "rev-vdW-DF2 against r²SCAN+rVV10": {"on_each_member's_sign": {"agree": 15, "disagree": 0}, "on_each_pair's_order": {"agree": 70, "disagree": 0, "too_close_to_tell": 35}, "mean_difference": 0.076, "mean_absolute_difference_as_percent_of_the_mean_size": 34.3, "mean_absolute_difference_in_changes_between_members_as_percent_of_their_mean_size": 8.7}, "RPBE against r²SCAN+rVV10": {"on_each_member's_sign": {"agree": 15, "disagree": 0}, "on_each_pair's_order": {"agree": 54, "disagree": 2, "too_close_to_tell": 49}, "mean_difference": 0.109, "mean_absolute_difference_as_percent_of_the_mean_size": 49.1, "mean_absolute_difference_in_changes_between_members_as_percent_of_their_mean_size": 59.8}}}, {"quantity": "the saddle's energy from the gas, in eV", "methods_and_checks": ["Plane-wave PAW DFT on slabs in the DFT code, with no zero-point terms. A learned potential proposed the structures, r²SCAN+rVV10 converged them, and any other method is a single point on those. This sort of step missed our check against measurements. Against 3 measured activation energies of hydrides' and HCl's sticking on Si(001) and Ge(001), with zero-point terms added and the lowest of our mechanisms for each, r²SCAN+rVV10 was off by 0.33 eV on average (98% of their mean size), and too low in each. On the same structures the error was 0.26 eV (77%) in HSE06-D3(BJ), 0.21 eV (62%) in rev-vdW-DF2, 0.19 eV (57%) in RPBE. An apparent activation energy of sticking is only a rough measure of the saddle's energy from the gas. RPBE has no dispersion term, so can put a state that dispersion binds, as it does a large adsorbed molecule, far too high. The methods' agreement is therefore also counted without it."], "members": [{"member": "none", "r²SCAN+rVV10": -0.46, "HSE06-D3(BJ)": -0.6, "rev-vdW-DF2": -0.35, "RPBE": 0.31}, {"member": "with one As atom in the nearest like top site that isn't bonded to the site", "r²SCAN+rVV10": -0.42, "HSE06-D3(BJ)": -0.58, "rev-vdW-DF2": -0.32, "RPBE": 0.32}, {"member": "with one As atom just under the site", "note": "Its own record lists a doubt. The program warned of one of its states in HSE06-D3(BJ) and RPBE.", "r²SCAN+rVV10": -0.1, "HSE06-D3(BJ)": -0.23, "rev-vdW-DF2": -0.04, "RPBE": 0.55}, {"member": "with one C atom in the nearest like top site that isn't bonded to the site", "note": "Its own record lists a doubt.", "r²SCAN+rVV10": -0.47, "HSE06-D3(BJ)": -0.58, "rev-vdW-DF2": -0.35, "RPBE": 0.17}, {"member": "with one C atom just under the site", "note": "Its own record lists a doubt. ", "r²SCAN+rVV10": -0.41, "HSE06-D3(BJ)": -0.63, "rev-vdW-DF2": -0.33, "RPBE": 0.23}, {"member": "with one Ga atom in the nearest like top site that isn't bonded to the site", "r²SCAN+rVV10": -0.41, "HSE06-D3(BJ)": -0.57, "rev-vdW-DF2": -0.3, "RPBE": 0.35}, {"member": "with one Ga atom just under the site", "note": "Its own record lists a doubt. ", "r²SCAN+rVV10": -0.49, "HSE06-D3(BJ)": -0.65, "rev-vdW-DF2": -0.36, "RPBE": 0.29}, {"member": "with one Ge atom in the nearest like top site that isn't bonded to the site", "note": "Its own record lists a doubt.", "r²SCAN+rVV10": -0.43, "HSE06-D3(BJ)": -0.58, "rev-vdW-DF2": -0.32, "RPBE": 0.33}, {"member": "with one Ge atom just under the site", "r²SCAN+rVV10": -0.48, "HSE06-D3(BJ)": -0.62, "rev-vdW-DF2": -0.36, "RPBE": 0.3}, {"member": "with one P atom in the nearest like top site that isn't bonded to the site", "r²SCAN+rVV10": -0.41, "HSE06-D3(BJ)": -0.58, "rev-vdW-DF2": -0.31, "RPBE": 0.32}, {"member": "with one P atom just under the site", "note": "Its own record lists a doubt. The program warned of one of its states in HSE06-D3(BJ).", "r²SCAN+rVV10": -0.18, "HSE06-D3(BJ)": -0.37, "rev-vdW-DF2": -0.07, "RPBE": 0.44}, {"member": "with one Sb atom in the nearest like top site that isn't bonded to the site", "r²SCAN+rVV10": -0.43, "HSE06-D3(BJ)": -0.6, "rev-vdW-DF2": -0.32, "RPBE": 0.33}, {"member": "with one Sb atom just under the site", "note": "Its own record lists a doubt. The program warned of one of its states in HSE06-D3(BJ).", "r²SCAN+rVV10": -0.28, "HSE06-D3(BJ)": -0.37, "rev-vdW-DF2": -0.18, "RPBE": 0.39}, {"member": "with one Sn atom in the nearest like top site that isn't bonded to the site", "note": "Its own record lists a doubt.", "r²SCAN+rVV10": -0.41, "HSE06-D3(BJ)": -0.57, "rev-vdW-DF2": -0.3, "RPBE": 0.36}, {"member": "with one Sn atom just under the site", "note": "Its own record lists a doubt.", "r²SCAN+rVV10": -0.42, "HSE06-D3(BJ)": -0.53, "rev-vdW-DF2": -0.29, "RPBE": 0.26}], "agreement": {"margin": 0.03, "all methods but RPBE": {"on_each_member's_sign": {"agree": 15, "disagree": 0}, "on_each_pair's_order": {"agree": 52, "disagree": 1, "too_close_to_tell": 52}}, "all methods": {"on_each_member's_sign": {"agree": 0, "disagree": 15}, "on_each_pair's_order": {"agree": 43, "disagree": 14, "too_close_to_tell": 48}}, "HSE06-D3(BJ) against r²SCAN+rVV10": {"on_each_member's_sign": {"agree": 15, "disagree": 0}, "on_each_pair's_order": {"agree": 53, "disagree": 1, "too_close_to_tell": 51}, "mean_difference": -0.151, "mean_absolute_difference_as_percent_of_the_mean_size": 39.0, "mean_absolute_difference_in_changes_between_members_as_percent_of_their_mean_size": 33.9}, "rev-vdW-DF2 against r²SCAN+rVV10": {"on_each_member's_sign": {"agree": 15, "disagree": 0}, "on_each_pair's_order": {"agree": 60, "disagree": 0, "too_close_to_tell": 45}, "mean_difference": 0.107, "mean_absolute_difference_as_percent_of_the_mean_size": 27.6, "mean_absolute_difference_in_changes_between_members_as_percent_of_their_mean_size": 17.3}, "RPBE against r²SCAN+rVV10": {"on_each_member's_sign": {"agree": 0, "disagree": 15}, "on_each_pair's_order": {"agree": 54, "disagree": 5, "too_close_to_tell": 46}, "mean_difference": 0.717, "mean_absolute_difference_as_percent_of_the_mean_size": 185.3, "mean_absolute_difference_in_changes_between_members_as_percent_of_their_mean_size": 61.3}}}, {"quantity": "the adsorption energy, in eV", "methods_and_checks": ["Plane-wave PAW DFT on slabs in the DFT code, with no zero-point terms. A learned potential proposed the structures, r²SCAN+rVV10 converged them, and any other method is a single point on those. This sort of step missed our check against measurements. Against 3 measured activation energies of hydrides' and HCl's sticking on Si(001) and Ge(001), with zero-point terms added and the lowest of our mechanisms for each, r²SCAN+rVV10 was off by 0.33 eV on average (98% of their mean size), and too low in each. On the same structures the error was 0.26 eV (77%) in HSE06-D3(BJ), 0.21 eV (62%) in rev-vdW-DF2, 0.19 eV (57%) in RPBE. An apparent activation energy of sticking is only a rough measure of the saddle's energy from the gas. RPBE has no dispersion term, so can put a state that dispersion binds, as it does a large adsorbed molecule, far too high. The methods' agreement is therefore also counted without it."], "members": [{"member": "none", "r²SCAN+rVV10": -0.63, "HSE06-D3(BJ)": -0.83, "rev-vdW-DF2": -0.61, "RPBE": 0.14}, {"member": "with one As atom in the nearest like top site that isn't bonded to the site", "r²SCAN+rVV10": -0.6, "HSE06-D3(BJ)": -0.78, "rev-vdW-DF2": -0.58, "RPBE": 0.09}, {"member": "with one As atom just under the site", "note": "Its own record lists a doubt. The program warned of one of its states in HSE06-D3(BJ).", "r²SCAN+rVV10": -0.58, "HSE06-D3(BJ)": -0.76, "rev-vdW-DF2": -0.57, "RPBE": 0.19}, {"member": "with one C atom in the nearest like top site that isn't bonded to the site", "note": "Its own record lists a doubt.", "r²SCAN+rVV10": -0.61, "HSE06-D3(BJ)": -0.79, "rev-vdW-DF2": -0.58, "RPBE": 0.12}, {"member": "with one C atom just under the site", "note": "Its own record lists a doubt.", "r²SCAN+rVV10": -0.59, "HSE06-D3(BJ)": -0.79, "rev-vdW-DF2": -0.58, "RPBE": 0.17}, {"member": "with one Ga atom in the nearest like top site that isn't bonded to the site", "r²SCAN+rVV10": -0.58, "HSE06-D3(BJ)": -0.76, "rev-vdW-DF2": -0.55, "RPBE": 0.12}, {"member": "with one Ga atom just under the site", "note": "Its own record lists a doubt.", "r²SCAN+rVV10": -0.59, "HSE06-D3(BJ)": -0.78, "rev-vdW-DF2": -0.53, "RPBE": 0.13}, {"member": "with one Ge atom in the nearest like top site that isn't bonded to the site", "note": "Its own record lists a doubt.", "r²SCAN+rVV10": -0.63, "HSE06-D3(BJ)": -0.83, "rev-vdW-DF2": -0.61, "RPBE": 0.13}, {"member": "with one Ge atom just under the site", "r²SCAN+rVV10": -0.64, "HSE06-D3(BJ)": -0.84, "rev-vdW-DF2": -0.61, "RPBE": 0.14}, {"member": "with one P atom in the nearest like top site that isn't bonded to the site", "r²SCAN+rVV10": -0.65, "HSE06-D3(BJ)": -0.84, "rev-vdW-DF2": -0.62, "RPBE": 0.12}, {"member": "with one P atom just under the site", "note": "Its own record lists a doubt. The program warned of one of its states in HSE06-D3(BJ).", "r²SCAN+rVV10": -0.61, "HSE06-D3(BJ)": -0.83, "rev-vdW-DF2": -0.54, "RPBE": 0.12}, {"member": "with one Sb atom in the nearest like top site that isn't bonded to the site", "r²SCAN+rVV10": -0.59, "HSE06-D3(BJ)": -0.78, "rev-vdW-DF2": -0.57, "RPBE": 0.1}, {"member": "with one Sb atom just under the site", "note": "Its own record lists a doubt. The program warned of one of its states in HSE06-D3(BJ).", "r²SCAN+rVV10": -0.59, "HSE06-D3(BJ)": -0.78, "rev-vdW-DF2": -0.57, "RPBE": 0.17}, {"member": "with one Sn atom in the nearest like top site that isn't bonded to the site", "note": "Its own record lists a doubt.", "r²SCAN+rVV10": -0.63, "HSE06-D3(BJ)": -0.83, "rev-vdW-DF2": -0.6, "RPBE": 0.14}, {"member": "with one Sn atom just under the site", "note": "Its own record lists a doubt.", "r²SCAN+rVV10": -0.61, "HSE06-D3(BJ)": -0.81, "rev-vdW-DF2": -0.56, "RPBE": 0.18}], "agreement": {"margin": 0.03, "all methods but RPBE": {"on_each_member's_sign": {"agree": 15, "disagree": 0}, "on_each_pair's_order": {"agree": 25, "disagree": 3, "too_close_to_tell": 77}}, "all methods": {"on_each_member's_sign": {"agree": 0, "disagree": 15}, "on_each_pair's_order": {"agree": 7, "disagree": 14, "too_close_to_tell": 84}}, "HSE06-D3(BJ) against r²SCAN+rVV10": {"on_each_member's_sign": {"agree": 15, "disagree": 0}, "on_each_pair's_order": {"agree": 33, "disagree": 0, "too_close_to_tell": 72}, "mean_difference": -0.193, "mean_absolute_difference_as_percent_of_the_mean_size": 31.8, "mean_absolute_difference_in_changes_between_members_as_percent_of_their_mean_size": null}, "rev-vdW-DF2 against r²SCAN+rVV10": {"on_each_member's_sign": {"agree": 15, "disagree": 0}, "on_each_pair's_order": {"agree": 27, "disagree": 0, "too_close_to_tell": 78}, "mean_difference": 0.03, "mean_absolute_difference_as_percent_of_the_mean_size": 4.9, "mean_absolute_difference_in_changes_between_members_as_percent_of_their_mean_size": null}, "RPBE against r²SCAN+rVV10": {"on_each_member's_sign": {"agree": 0, "disagree": 15}, "on_each_pair's_order": {"agree": 10, "disagree": 4, "too_close_to_tell": 91}, "mean_difference": 0.746, "mean_absolute_difference_as_percent_of_the_mean_size": 122.6, "mean_absolute_difference_in_changes_between_members_as_percent_of_their_mean_size": null}}}, {"quantity": "the reaction energy, in eV", "methods_and_checks": ["Plane-wave PAW DFT on slabs in the DFT code, with no zero-point terms. A learned potential proposed the structures, r²SCAN+rVV10 converged them, and any other method is a single point on those. This sort of step missed our check against measurements. Against 3 measured activation energies of hydrides' and HCl's sticking on Si(001) and Ge(001), with zero-point terms added and the lowest of our mechanisms for each, r²SCAN+rVV10 was off by 0.33 eV on average (98% of their mean size), and too low in each. On the same structures the error was 0.26 eV (77%) in HSE06-D3(BJ), 0.21 eV (62%) in rev-vdW-DF2, 0.19 eV (57%) in RPBE. An apparent activation energy of sticking is only a rough measure of the saddle's energy from the gas. RPBE has no dispersion term, so can put a state that dispersion binds, as it does a large adsorbed molecule, far too high. The methods' agreement is therefore also counted without it."], "members": [{"member": "none", "r²SCAN+rVV10": -2.54, "HSE06-D3(BJ)": -2.69, "rev-vdW-DF2": -2.3, "RPBE": -1.59}, {"member": "with one As atom in the nearest like top site that isn't bonded to the site", "r²SCAN+rVV10": -2.61, "HSE06-D3(BJ)": -2.78, "rev-vdW-DF2": -2.38, "RPBE": -1.68}, {"member": "with one As atom just under the site", "note": "Its own record lists a doubt. The program warned of one of its states in HSE06-D3(BJ).", "r²SCAN+rVV10": -2.48, "HSE06-D3(BJ)": -2.68, "rev-vdW-DF2": -2.18, "RPBE": -1.49}, {"member": "with one C atom in the nearest like top site that isn't bonded to the site", "note": "Its own record lists a doubt. In RPBE another of its products lies lower.", "r²SCAN+rVV10": -2.57, "HSE06-D3(BJ)": -2.69, "rev-vdW-DF2": -2.33, "RPBE": -1.62}, {"member": "with one C atom just under the site", "note": "Its own record lists a doubt.", "r²SCAN+rVV10": -2.78, "HSE06-D3(BJ)": -3.06, "rev-vdW-DF2": -2.56, "RPBE": -1.82}, {"member": "with one Ga atom in the nearest like top site that isn't bonded to the site", "r²SCAN+rVV10": -2.57, "HSE06-D3(BJ)": -2.74, "rev-vdW-DF2": -2.33, "RPBE": -1.63}, {"member": "with one Ga atom just under the site", "note": "Its own record lists a doubt.", "r²SCAN+rVV10": -2.61, "HSE06-D3(BJ)": -2.79, "rev-vdW-DF2": -2.35, "RPBE": -1.65}, {"member": "with one Ge atom in the nearest like top site that isn't bonded to the site", "note": "Its own record lists a doubt.", "r²SCAN+rVV10": -2.59, "HSE06-D3(BJ)": -2.7, "rev-vdW-DF2": -2.33, "RPBE": -1.67}, {"member": "with one Ge atom just under the site", "r²SCAN+rVV10": -2.57, "HSE06-D3(BJ)": -2.71, "rev-vdW-DF2": -2.32, "RPBE": -1.61}, {"member": "with one P atom in the nearest like top site that isn't bonded to the site", "r²SCAN+rVV10": -2.61, "HSE06-D3(BJ)": -2.77, "rev-vdW-DF2": -2.37, "RPBE": -1.68}, {"member": "with one P atom just under the site", "note": "Its own record lists a doubt. In RPBE another of its products lies lower. The program warned of one of its states in HSE06-D3(BJ).", "r²SCAN+rVV10": -2.6, "HSE06-D3(BJ)": -2.77, "rev-vdW-DF2": -2.3, "RPBE": -1.68}, {"member": "with one Sb atom in the nearest like top site that isn't bonded to the site", "r²SCAN+rVV10": -2.61, "HSE06-D3(BJ)": -2.78, "rev-vdW-DF2": -2.37, "RPBE": -1.67}, {"member": "with one Sb atom just under the site", "note": "Its own record lists a doubt. The program warned of one of its states in HSE06-D3(BJ).", "r²SCAN+rVV10": -2.65, "HSE06-D3(BJ)": -2.85, "rev-vdW-DF2": -2.33, "RPBE": -1.64}, {"member": "with one Sn atom in the nearest like top site that isn't bonded to the site", "note": "Its own record lists a doubt.", "r²SCAN+rVV10": -2.57, "HSE06-D3(BJ)": -2.69, "rev-vdW-DF2": -2.32, "RPBE": -1.64}, {"member": "with one Sn atom just under the site", "note": "Its own record lists a doubt.", "r²SCAN+rVV10": -2.56, "HSE06-D3(BJ)": -2.69, "rev-vdW-DF2": -2.3, "RPBE": -1.62}], "agreement": {"margin": 0.03, "all methods but RPBE": {"on_each_member's_sign": {"agree": 15, "disagree": 0}, "on_each_pair's_order": {"agree": 40, "disagree": 3, "too_close_to_tell": 62}}, "all methods": {"on_each_member's_sign": {"agree": 15, "disagree": 0}, "on_each_pair's_order": {"agree": 38, "disagree": 5, "too_close_to_tell": 62}}, "HSE06-D3(BJ) against r²SCAN+rVV10": {"on_each_member's_sign": {"agree": 15, "disagree": 0}, "on_each_pair's_order": {"agree": 58, "disagree": 0, "too_close_to_tell": 47}, "mean_difference": -0.165, "mean_absolute_difference_as_percent_of_the_mean_size": 6.3, "mean_absolute_difference_in_changes_between_members_as_percent_of_their_mean_size": 70.9}, "rev-vdW-DF2 against r²SCAN+rVV10": {"on_each_member's_sign": {"agree": 15, "disagree": 0}, "on_each_pair's_order": {"agree": 47, "disagree": 3, "too_close_to_tell": 55}, "mean_difference": 0.257, "mean_absolute_difference_as_percent_of_the_mean_size": 9.9, "mean_absolute_difference_in_changes_between_members_as_percent_of_their_mean_size": 47.4}, "RPBE against r²SCAN+rVV10": {"on_each_member's_sign": {"agree": 15, "disagree": 0}, "on_each_pair's_order": {"agree": 50, "disagree": 3, "too_close_to_tell": 52}, "mean_difference": 0.949, "mean_absolute_difference_as_percent_of_the_mean_size": 36.6, "mean_absolute_difference_in_changes_between_members_as_percent_of_their_mean_size": 42.4}}}]}